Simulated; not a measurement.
{"formula": "CaIn2SnBi2", "space_group": "Pmc2_1", "property": "orbital make-up of the electronic states", "method": {"name": "r²SCAN+rVV10, with Löwdin's projections of the states", "program": "our DFT code", "known_error": "In our tests on 61 crystals, our DFT code and VASP agreed within 0.05 eV on a centre and 1 point on a share nine times in ten, but another choice of orbitals often changes a share by 10 to 60% of itself, and typically moves a centre by 0.1 eV, or by 0.3 for an early metal's d and 0.7 for a metal's p."}, "notes": ["Our DFT code projects the states on free atoms' orbitals, made orthogonal by Löwdin's method, and our own script averages over energy, so counts and shares are approximate.", "A shell's centre is the mean energy of the middle 80% of its filled states, over all its element's atoms, and its marks are the means around their 10% and 90% points. Its count includes its share of the bonds, so a formally empty shell has one too.", "Energies are from the Fermi level, and states are counted down to −17 eV. A shell may have gaps between its marks, so its centre is a mean and needn't be a level. Weight in a distant band can pull a mark far out, and the centre too.", "Densities of states are of both spins, and are converged to about 5%, except beside narrow peaks and in dips. Those at the Fermi level are averaged over about 0.1 eV, so beside a steep edge they take in its tail.", "The rest of the states lies in shells that aren't named, such as most elements' outer s, or in no orbital, as between the atoms. Most metals' empty p shells aren't projected on, so their neighbours' counts and shares take in part of that weight.", "The empty d shell of Ca is projected on for the shares, and not for the counts.", "The d shell of Ca is wide enough to take in part of the neighbours' states, so its weight at the Fermi level can be too high.", "These states are calculated without spin–orbit coupling, which would split Bi 6p, In 5p and Sn 5p."], "structure": {"cell": {"a": 4.584, "b": 11.012, "c": 7.149}, "sites": [["Ca", "2a", 0, 0.0441, 0], ["In", "2a", 0, 0.3584, 0.2155], ["In", "2b", 0.5, 0.4561, 0.4815], ["Sn", "2b", 0.5, 0.1505, 0.7097], ["Bi", "2a", 0, 0.3357, 0.7807], ["Bi", "2b", 0.5, 0.1541, 0.2908]], "relaxed_in": "r²SCAN+rVV10", "starting_structure": "a calculated one from the Alexandria database"}, "values": {"filled_shells": {"In 5s": {"electrons_per_atom": 1.5, "centre_eV": -4.7, "lower_mark_eV": -7.5, "upper_mark_eV": -1.2}, "In 5p": {"electrons_per_atom": 1.6, "centre_eV": null, "lower_mark_eV": null, "upper_mark_eV": -0.8}, "Sn 5s": {"electrons_per_atom": 1.7, "centre_eV": -7.29, "lower_mark_eV": -9.7, "upper_mark_eV": -2.8}, "Sn 5p": {"electrons_per_atom": 2.9, "centre_eV": -2.82, "lower_mark_eV": -7.4, "upper_mark_eV": -1.0}, "Bi 6s": {"electrons_per_atom": 1.8, "centre_eV": -11.09, "lower_mark_eV": -12.1, "upper_mark_eV": -5.2}, "Bi 6p": {"electrons_per_atom": 3.4, "centre_eV": -2.93, "lower_mark_eV": -6.5, "upper_mark_eV": -1.0}}, "states_at_the_fermi_level_per_eV_per_atom": 0.41, "mean_states_per_eV_per_atom_in_ranges_from_the_fermi_level": {"−1.5 to 0 eV": 0.39, "−0.3 to 0 eV": 0.27, "0 to 0.3 eV": 0.59, "0 to 1.5 eV": 0.59}, "shares_at_the_fermi_level_percent": {"In 5p": 26, "Bi 6p": 24, "Sn 5p": 15, "Ca 3d": 14, "In 5s": 9, "Bi 6s": 3, "Sn 5s": 3, "the rest": 7}, "states_at_the_fermi_level_per_eV_per_atom_of_its_element": {"Ca 3d": 0.33, "In 5s": 0.11, "In 5p": 0.32, "Sn 5s": 0.062, "Sn 5p": 0.37, "Bi 6s": 0.04, "Bi 6p": 0.29}}, "ground_state": {"method": "r²SCAN+rVV10", "program": "our DFT code", "energy_above_hull_meV_per_atom": 109, "magnetic_order": "none"}, "notes_on_the_results": {"notes": ["Part of In 5p lies far down, among the s bands, which pull its lower mark down to −10.3 eV, and can pull its centre too, which comes out at −3.74 eV, so neither is given as a value.", "Within 1.5 eV of the Fermi level the density of states, per eV and atom and averaged over about 0.1 eV, is highest (0.70) at +1.25 eV. Within 1.5 eV of the Fermi level it is lowest (0.25) at −0.25 eV."]}, "run_times": {"this_property": ["Our DFT code, r²SCAN+rVV10 single point with density of states, 2 runs (12 atoms, 160 k-points, 756-point k-mesh for the density of states): 95 s to 1.7 min each on 16 vCPUs (AMD EPYC).", "Of these, the runs added for the analysis of the shells (methods run: r²SCAN+rVV10) used 25 vCPU-minutes.", "Of these, the runs added for the analysis of the Fermi level (methods run: r²SCAN+rVV10) used 27 vCPU-minutes.", "A calculation may also rest on runs that weren't added for it."]}}